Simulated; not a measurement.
{"formula": "Na4Ag2AsP", "space_group": "Amm2", "property": "relaxed structure and formation energy", "method": {"name": "r²SCAN", "program": "dft", "known_error": "On compounds other than oxides and halides in our tests, it missed measured formation enthalpies by 0.06 eV per atom and volumes by 1.6% on average. Its competing phases and elements may have used any of our builds. Put on one zero, their energies agreed within 0.13 meV per atom in nine of ten, but about one magnetic run in fifty ended in another state."}, "notes": ["A learned potential took the relaxation's first steps, and DFT finished it. No distortion of lower symmetry was looked for, except any that an order of spins or orbitals brings, so the crystal may be unstable against one.", "The hull is built from a list of measured and predicted phases of these elements, in the same method. Most of those were relaxed by a learned potential and then loosely by DFT, which in a few left the potential's cell as it was.", "In our tests the cohesive energies of 22 transition metals missed by 0.4 eV per atom on average, and a compound carries its elements' errors in proportion.", "A label such as Na1 counts that element's sites, in the structure's order.", "Our list of phases has no other structure of this formula, so none was compared."], "values": {"formation_energy_eV_per_atom": -0.452, "energy_above_hull_meV_per_atom": 1, "cohesive_energy_eV_per_atom": 2.49, "band_gap_eV": 1.01, "gap_is_direct": false, "least_direct_gap_eV": 1.04, "density_g_per_cm3": 3.89, "volume_Å3_per_atom": 22.07, "magnetic_order": "none", "dimensions_of_bonding": 3, "is_polar": true, "nearest_neighbours_Å": {"Ag–P": 2.44, "Ag–As": 2.54, "Na–As": 3.0, "Na–P": 3.0}, "neighbours": {"Na1": "2 As at 3.00 and 3.03 Å, 1 Na at 3.05 Å and 2 P at 3.22 Å [NaAs₂P₂, with angles of 84, 113, 120 and 140°]", "Na2": "2 P at 3.00 and 3.03 Å, 1 Na at 3.07 Å and 2 As at 3.23 Å [NaP₂As₂, with angles of 84, 113, 119 and 141°]", "Ag": "1 P at 2.44 Å, 1 As at 2.54 Å and 2 Ag at 2.78 and 2.80 Å", "As": "2 Ag at 2.54 Å (67° apart) and 8 Na (2 at 3.00, 2 at 3.03 and 4 at 3.23 Å)", "P": "2 Ag at 2.44 Å (70° apart) and 8 Na (2 at 3.00, 2 at 3.03 and 4 at 3.22 Å)"}, "shortest_distances_of_other_pairs_Å": {"Na–Ag": 3.27}, "lowest_mixture_of_other_formulas": [{"formula": "Na2AgAs", "space_group": "Cmcm", "share_of_atoms": 0.5, "formation_energy_eV_per_atom": -0.473, "structure_is_from": "the Materials Project"}, {"formula": "Na2AgP", "space_group": "Cmcm", "share_of_atoms": 0.5, "formation_energy_eV_per_atom": -0.433, "structure_is_by_analogy": true}], "energy_above_that_mixture_meV_per_atom": 1}, "structure": {"cell": {"a": 5.578, "b": 8.704, "c": 7.273}, "sites": [["Na", "4d", 0, 0.1753, 0], ["Na", "4e", 0.5, 0.1766, 0.2859], ["Ag", "4c", 0.2507, 0, 0.6519], ["As", "2a", 0, 0, 0.3606], ["P", "2b", 0.5, 0, 0.9274]], "relaxed_in": "r²SCAN", "before_relaxation": {"source": "a calculated one from the Open Quantum Materials Database", "space_group": "Amm2", "cell": {"a": 5.666, "b": 8.783, "c": 7.242}, "sites": [["Na", "4d", 0, 0.1758, 0], ["Na", "4e", 0.5, 0.1771, 0.2944], ["Ag", "4c", 0.2511, 0, 0.6549], ["As", "2a", 0, 0, 0.3621], ["P", "2b", 0.5, 0, 0.9317]]}}, "notes_on_the_results": {"notes": ["Through its 2 As and 2 P, each Na shares a face with 1 Na, edges with 6 Na, and corners with 13 Na (Na–As/P–Na 80 to 161°). That count leaves out Ag.", "The formation energy is relative to bcc Na, fcc Ag, black As (not its usual form) and black P (measured enthalpies usually start from red P or else from white P, which lies higher).", "The relaxed crystal is itself among the listed phases, one from OQMD.", "No moments survive from a start with parallel spins.", "The band gap is indirect, from the zone-boundary point k = (0, 1, 0) to Γ. The least direct gap lies at the zone-boundary point k = (0, 1, 0). Here k is in the reciprocal axes of the conventional cell.", "At its size, the gap in r²SCAN is typically 20 to 40% too narrow, by our tests, and can be under half the real one."]}, "run_times": {"relaxation_and_ground_state": ["The learned potential PET-MAD, first guess at the structure, which DFT may not use (8 atoms): 12 s on 4 vCPUs (Intel Xeon).", "r²SCAN single point, 2 runs (8 atoms): 9 s (48 k-points, spin-polarised) and 14 s (200 k-points) on 4 vCPUs.", "r²SCAN relaxation (8 atoms, 48 k-points, 5 steps): 21 s on 4 vCPUs (Intel Xeon).", "r²SCAN single point with band energies, 2 runs (8 atoms, 48 k-points): 10 s (bands at 19 k-points) and 15 s (bands at 64 k-points) on 4 vCPUs (AMD EPYC).", "Together these used 5.4 vCPU-minutes."]}}